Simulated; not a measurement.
{"formula": "RbAg2MnCl6", "space_group": "P-1", "property": "altermagnetism and spin splitting", "method": {"name": "r²SCAN+U+rVV10 (U = 1.7 eV on Mn)", "program": "dft", "known_error": "Its classing of a given order agreed with a second analysis for all 137 antiferromagnets in our tests, so it is as sure as the calculated order and structure."}, "notes": ["In the calculated order, spins are opposed in half of the Mn–Mn pairs at 6.48 Å and in all at 6.77 Å. The real crystal's pattern can be another.", "The remaining notes are on the crystal's structure and ground state.", "In our tests on five chlorides and bromides, the gap in r²SCAN with a U was up to 1.5 eV too narrow.", "r²SCAN+U+rVV10 can choose the wrong magnetic order, or give one to a crystal that really has none."], "caution": "The crystal's structure or ground state is in some doubt; see the notes after the results.", "values": {"is_altermagnet": false, "largest_spin_moment_within_a_sphere_μB": 4.46}, "structure": {"cell": {"a": 6.485, "b": 6.472, "c": 8.51, "alpha": 88.1, "beta": 113.81, "gamma": 117.04}, "sites": [["Rb", "1a", 0, 0, 0], ["Ag", "2i", 0.3379, 0.1778, 0.5077], ["Mn", "1g", 0, 0.5, 0.5], ["Cl", "2i", 0.1674, 0.4232, 0.3014], ["Cl", "2i", 0.1542, 0.2568, 0.6987], ["Cl", "2i", 0.4425, 0.8722, 0.6756]], "relaxed_in": "r²SCAN+U+rVV10 (U = 1.7 eV on Mn)", "starting_structure": "a calculated one from the Alexandria database"}, "ground_state": {"method": "r²SCAN+U+rVV10", "program": "dft", "energy_above_hull_meV_per_atom": 62, "magnetic_order": "antiferromagnetic"}, "notes_on_the_results": {"notes": ["It isn't an altermagnet, since a translation takes one spin's atoms to the other's, which makes the two spins' bands the same at every k-point. None of the orders that were searched is one.", "The remaining notes are on the crystal's structure and ground state.", "The crystal's relaxation moved far from the starting structure."]}}